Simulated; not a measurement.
{"formula": "RuPd7", "space_group": "Fm-3m", "property": "relaxed structure and formation energy", "method": {"name": "r²SCAN", "program": "dft", "known_error": "On alloys and other crystals with few anions or none in our tests, it missed measured formation enthalpies by 0.05 eV per atom and volumes by 1.5% on average. Its competing phases and elements may have used any of our builds. Put on one zero, their energies agreed within 0.13 meV per atom in nine of ten, but about one magnetic run in fifty ended in another state."}, "notes": ["A learned potential took the relaxation's first steps, and DFT finished it. No distortion of lower symmetry was looked for, except any that an order of spins or orbitals brings, so the crystal may be unstable against one.", "The hull is built from a list of measured and predicted phases of these elements, in the same method. Most of those were relaxed by a learned potential and then loosely by DFT, which in a few left the potential's cell as it was.", "In our tests the cohesive energies of 22 transition metals missed by 0.4 eV per atom on average, and a compound carries its elements' errors in proportion.", "The states at the Fermi level are averaged over about 0.1 eV.", "A label such as Pd1 counts that element's sites, in the structure's order.", "The formation energy is relative to hcp Ru and fcc Pd (ferromagnetic in r²SCAN, unlike the real metal; the moments lower that metal by about 10 meV per Pd atom).", "Our list of phases has no other structure of this formula, so none was compared.", "The calculation leaves out spin–orbit coupling, which is strong on Ru, and can change or remove the moments, and with them the order and any gap.", "r²SCAN can give a metal moments that are too large, or that the real one lacks, and can choose the wrong order."], "caution": "Some of these results are doubtful; see the notes after them.", "structure": {"cell": {"a": 7.812}, "sites": [["Ru", "4a", 0, 0, 0], ["Pd", "4b", 0.5, 0.5, 0.5], ["Pd", "24d", 0, 0.25, 0.25]], "relaxed_in": "r²SCAN", "before_relaxation": {"source": "a guess, made by putting other elements into a known structure and scaling its cell", "space_group": "Fm-3m", "cell": {"a": 7.885}, "sites": [["Ru", "4a", 0, 0, 0], ["Pd", "4b", 0.5, 0.5, 0.5], ["Pd", "24d", 0, 0.25, 0.25]]}}, "values": {"formation_energy_eV_per_atom": 0.089, "energy_above_hull_meV_per_atom": 89, "cohesive_energy_eV_per_atom": 4.29, "band_gap_eV": 0.0, "states_at_fermi_level_per_eV_per_atom": 1.34, "unenhanced_sommerfeld_coefficient_mJ_per_K2_per_mol_of_atoms": 3.15, "density_g_per_cm3": 11.79, "volume_Å3_per_atom": 14.9, "magnetic_order": "antiferromagnetic", "kind_of_order_is_decided_in_this_method": false, "net_moment_μB_per_formula_unit": 0.0, "dimensions_of_bonding": 3, "is_polar": false, "nearest_neighbours_Å": {"Pd–Pd": 2.76, "Ru–Pd": 2.76}, "neighbours": {"Ru": "12 Pd at 2.76 Å [cuboctahedron]", "Pd1": "12 Pd at 2.76 Å [cuboctahedron]", "Pd2": "2 Ru at 2.76 Å and 10 Pd at 2.76 Å [cuboctahedron]"}, "lowest_mixture_of_other_formulas": [{"formula": "Pd", "share_of_atoms": 0.875}, {"formula": "Ru", "share_of_atoms": 0.125}], "energy_above_that_mixture_meV_per_atom": 89}, "notes_on_the_results": {"notes": ["The magnetic order is undecided, since the lowest states are too close to rank with confidence.", "In its magnetic order, a distortion strains the crystal by up to 0.5%, which is averaged out in the structure that is given."]}, "run_times": {"relaxation_and_ground_state": ["The learned potential PET-MAD, first guess at the structure, which DFT may not use (8 atoms): 17 s on 4 vCPUs (AMD EPYC).", "r²SCAN single point, 8 runs (8 atoms): from 7 s (7×7×7 k-mesh, light settings) to 21 s (1,024 k-points, spin-polarised) on 4 vCPUs (AMD EPYC), summing to 1.7 min.", "r²SCAN single point, 4 runs (16 atoms, spin-polarised): from 10 s (216 k-points, light settings) to 30 s (512 k-points) on 16 vCPUs (AMD EPYC), summing to 63 s.", "r²SCAN relaxation (8 atoms, 7×7×7 k-mesh, spin-polarised, 5 steps): 18 s on 4 vCPUs (AMD EPYC).", "r²SCAN relaxation (16 atoms, 150 k-points, spin-polarised, 6 steps): 20 s on 16 vCPUs (AMD EPYC).", "r²SCAN single point with band energies (16 atoms, 512 k-points, bands at 100 k-points, spin-polarised): 42 s on 16 vCPUs (AMD EPYC).", "Together these used 42 vCPU-minutes."]}}